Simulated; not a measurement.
{"formula": "PoO2", "space_group": "Fm-3m", "property": "refractive index and optical absorption", "method": {"name": "r²SCAN with spin–orbit coupling, by independent particles, with the shift that would give HSE06's gap without the coupling, and without excitons, local fields or phonons", "program": "dft", "known_error": "In our tests it missed 15 measured gaps of compounds of Tl, Pb or Bi by 0.4 eV on average, mostly too low, and eight refractive indices were 4% too high."}, "notes": ["Each transition is smeared by 0.1 eV, which limits how well an onset is placed.", "The remaining notes are on the crystal's structure and ground state.", "A real form can lie above another if it is made at high pressure or temperature. DFT can also misrank two forms, as r²SCAN puts rutile above anatase, and hcp Co above bcc.", "Nearly all the compounds of Po from which the hull is built are copies of like elements' compounds, so a missing competing phase is likelier than usual.", "Without spin–orbit coupling, the gap in r²SCAN of a compound of Pb, Bi or Po can be far wider than the real one, as it is in PbTe and Bi₂Te₃.", "With spin–orbit coupling a gap in r²SCAN is usually too narrow, so it needn't be nearer the real one than the gap without."], "caution": "Some of these results are doubtful; see the notes after them.", "values": {"refractive_index_at_long_wavelengths": 2.76, "electronic_permittivity": 7.62, "refractive_index_at_589_nm": 2.96, "abbe_number": null, "onset_of_direct_absorption_at_1_per_μm_eV": 3.71, "onset_above_band_gap_eV": 1.75, "onset_of_direct_absorption_at_10_per_μm_eV": 3.71, "direct_absorption_at_589_nm_per_μm": 0, "efficiency_of_an_ideal_solar_cell_0.5_μm_thick_by_direct_absorption_percent": 0.2}, "structure": {"cell": {"a": 5.453}, "sites": [["Po", "4a", 0, 0, 0], ["O", "8c", 0.25, 0.25, 0.25]], "relaxed_in": "r²SCAN", "starting_structure": "a measured one from the Crystallography Open Database"}, "ground_state": {"method": "r²SCAN", "program": "dft", "energy_above_hull_meV_per_atom": 73, "magnetic_order": "none"}, "notes_on_the_results": {"notes": ["Every transition is moved up by 0.81 eV, which without the coupling would make the least direct gap 4.19 eV, as in HSE06. The coupling narrows r²SCAN's least direct gap by 0.48 eV, to 2.90 eV, which the shift makes 3.71 eV. It narrows r²SCAN's band gap by 0.62 eV, and the same change turns the 2.58 eV in HSE06 into 1.96 eV.", "Up to 11 eV, the mean ε₂, smoothed, has peaks of 14 at 4.0 eV, 6.7 at 6.3 eV, 11 at 8.0 eV and 8.3 at 9.4 eV.", "The index rises by 0.1735 from 656 to 486 nm, for an Abbe number of 11.3, which doesn't count, since with phonons the crystal would absorb some of that light across its indirect gap.", "Sunlight (AM1.5G) offers 15.5 mA/cm² above the band gap of 1.96 eV, of which a film 500 nm thick on a mirror, with no reflection at its front, absorbs 0.2 by direct transitions. With only the radiative loss of a perfect absorber with that gap, a film's efficiency would be 0.2%. With so indirect a gap a real film also absorbs with a phonon's help, as silicon does, and could be far more efficient.", "Without the coupling, by the same functional and shift, absorption would reach 1 per μm at 4.19 eV, which is 1.61 eV above its band gap of 2.58 eV; the index at 589 nm would be 2.74; the Abbe number would be 17.4; a film's efficiency would be 0.0%.", "The remaining notes are on the crystal's structure and ground state.", "Its volume ends 9% smaller than in the measured structure from which it began, which is beyond the usual error.", "The crystal lies 73 meV per atom above another structure of this formula, one built by analogy with a form of TeO₂, in space group Pbca."]}, "run_times": {"this_property": ["r²SCAN single point (3 atoms, 6×6×6 k-mesh): 2 s on 4 vCPUs (AMD EPYC).", "HSE06 single point with band energies (3 atoms, 6×6×6 k-mesh, bands at 2 k-points): 9 s on 16 vCPUs (AMD EPYC).", "r²SCAN+SOC single point with band energies (3 atoms, 6×6×6 k-mesh, with a search for the band edges over many further k-points): 10 s on 4 vCPUs (AMD EPYC).", "r²SCAN+SOC single point with independent-particle optics (3 atoms, 7×7×7 k-mesh, 42×42×42 k-mesh for the optics, 20 empty bands): 2.7 min on 16 vCPUs (AMD EPYC).", "r²SCAN single point with independent-particle optics (3 atoms, 7×7×7 k-mesh, 42×42×42 k-mesh for the optics, 10 empty bands): 18 s on 16 vCPUs (AMD EPYC).", "r²SCAN single point with independent-particle optics (3 atoms, 432 k-points, 10 empty bands): 6 s on 4 vCPUs (AMD EPYC).", "Together these used 52 vCPU-minutes."]}}